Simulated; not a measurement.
{"title": "A matched pair for the selective deposition of Ru: Ru(tmm)(CO)₃, with imidazole as the inhibitor, on Ru(0001) and on SiOCH", "precursor": "Ru(tmm)(CO)₃ [tricarbonyl(trimethylenemethane)ruthenium]", "inhibitor": "imidazole", "series": ["Selective deposition: Ru(tmm)(CO)₃ [tricarbonyl(trimethylenemethane)ruthenium], after each inhibitor, on two surfaces. The first is bare Ru(0001), and the second is methylated amorphous SiO₂ (a model of SiOCH), with 2.8 Si–CH₃ and 1.4 OH per nm²"], "method": "Plane-wave PAW DFT, on periodic slabs. Learned potentials quenched any glass and proposed the poses and paths, and r²SCAN+rVV10 refined the lowest, so it gives the structures, bond lengths and charges. The other functionals' energies are single points on those structures, with hybrids only where the slab has a gap. A lower pose or path may exist, and only a few sorts of first reaction were searched. On a layer those were up to three sorts at what is left of the surface, and one attack on the inhibitor.", "known_errors": "Such calculations failed our test of whether they predict a measured selectivity. A kinetic rule, which we fixed beforehand, turned their energies into a call of growth on one surface, on the other, or with no selectivity. It was right for 22 of 50 published cases (44%), where always saying “no selectivity” is right for 25. Of the 25 selective cases it got 6 and had 3 backwards, and it called 9 of the other 25 selective. Where all the functionals agreed it was right for 19 of 38. On 24 further cases it got 11, as does that same guess. This tests the slabs, the energies and that rule together, and says nothing of any one energy's accuracy. The simpler comparisons of rates that are given here weren't tested themselves, and neither they nor the methods' agreement should be read as a forecast of whether or where a film grows. Each surface is one small, ideal patch, which is taken to stay as it is. A rate is that of the most reactive site that was found, however scarce, so a face with few such sites can seem as reactive as one with many. Steps, grain boundaries, dirt, later reactions, the precursor's decomposition in the gas and the growth of nuclei are left out, so a ratio of first steps' rates isn't a film's selectivity. This method's transition states missed our check against measurements: r²SCAN+rVV10 put 18 of 19, mostly of small molecules on silicon and metals, lower against the gas than experiments do, and was off by 0.38 eV on average (76% of their mean size, or 3.7 decades in a rate at 250 °C), and rev-vdW-DF2 by 0.30 eV (59%). A second check judged r²SCAN+rVV10's mean errors by pass marks that we fixed beforehand. Its measurements are mostly of small molecules, and its desorptions mostly of weakly bound ones, near 200 K. The 55 free-energy barriers to desorption from metals were 22% off, mostly too high, which passes, but is no better than guessing one value for all (rev-vdW-DF2 was 30% off, mostly too low, and misses). Without Au and Ag r²SCAN+rVV10's error is 32%, which would miss. The 31 on bare oxides and graphite were 18% off, which passes (rev-vdW-DF2 was 29% off, and misses). The 20 prefactors of desorption were 1.5 decades off, mostly too high, which only just passes, but is no better than guessing one value for all. The 16 free-energy barriers to a first reaction on metals were 26% off, mostly too low, which misses (rev-vdW-DF2 was 26% off, mostly too low, and misses). The 14 free-energy barriers to a layer's decomposition on metals were 51% off, mostly too high, which misses, and is no better than guessing one value for all (rev-vdW-DF2 was 50% off, and misses). The worst was four times too high, in a perfect layer that left its fragments no free site, and 3 more layers gave no value. The 10 chances that a precursor reacts at a collision were 4.2 decades off, too high in 8, which misses, and is no better than guessing one value for all (rev-vdW-DF2 was 4.0 decades off, too high in 8, and misses). About half of those references are our estimates from the dose that saturates a face, whereas the calculation is for its best site. The 12 chances that H₂ or CH₄ reacts at a collision with a metal were 1.6 decades off, too high in 12, which passes (rev-vdW-DF2 was 1.0 decades off, too high in 10, and passes). The 43 full layers' densities were 27% off, which misses. On metals the outcome was right for 42 of 43 molecules that react on heating, and 18 of 27 that leave whole, which misses. Another 5 of its slowest cases hadn't ended. No rate was checked for a precursor of Mo, Ru or Hf, on a native oxide, or for any precursor on a layer. The SiOCH slab may not be in its lowest form. ", "definitions": "Energies are electronic ones, in eV, with no zero-point term. A binding energy, a top and a reaction energy count from the surface and the molecule apart, and are negative where they lie lower. A reaction's top is its highest saddle, or what stands in for one, and its products may lie higher still. Its barrier is that top above the whole molecule's bound state, as it's given. No barrier was searched between that state and the gas or a path's start, so the desorption barrier is taken as the binding's size. A reaction's values are those of the site where its path was followed, and its product may lie lower at another. A table of the fastest reaction's rates takes each method's own fastest at each temperature. But on a layer each reaction's way in from the gas was followed too, and gives the top where it's the harder step. A star marks what is bound to the surface, and ·H a molecule or ligand that has taken up a hydrogen.", "rates": {"about": "Rates are by transition-state theory, from each named method's energies on r²SCAN+rVV10's structures, with a value for each temperature. The spread is the range of the methods' logarithms. rev-vdW-DF2 and optB88-vdW are close kin, so their agreement shows little. Gases are ideal, with their translation, rigid rotation, symmetry number and spin. Calculated vibrations are r²SCAN+rVV10's harmonic ones, of the whole molecule and of the surface's light atoms that it engages. A small imaginary one counts as real, and any under 50 cm⁻¹ is raised to that. Estimated vibrations come from a rule of ours, which turns a gas's rigid motions into soft vibrations and is fitted to calculated ones, so their prefactors are only typical ones. On 919 calculated states, most of them outside that fit, it misses the free energy's thermal part by 12% on average (about 13-fold in a rate at 280 °C), and by far more with bulky ligands, so it's shifted to match a like calculated state where there is one. For a bulky precursor that is bonded or reacting on an insulator's layer, that shift instead comes from fits of ours to how tightly its structure is held, made on about 4,000 calculated states. With each face left out in turn, they miss those states' thermal part by 5% on average (about threefold in a rate at 250 °C). They're less sure in the most crowded states, and at a top that is no saddle. On a conductor's layer the same fits are used, and are less sure, since they were made on insulators. They're corrected there by half of their mean miss on the clean face, for that precursor or else for others. Every site is taken to cover 0.2 nm², to match the calculated one, to ignore its neighbours and to trap each molecule that strikes it while it's empty. Desorption follows from that by detailed balance. “At once” marks a constant over kT/h, about 10¹³ s⁻¹, where this theory fails and no spread is given. A reaction's rate is how fast an unreacted site is converted for good, if that were its only reaction. A product can fall back until its by-product leaves, or until a further step uses it up, which is assumed to take a second. Only the time that a site spends unreacted is counted, so a rate can exceed that step's. An H atom that splits off an arriving molecule on a metal is assumed not to return. The rate includes the wait for a molecule, so it can't exceed the collisions, and methods that all reach that limit may still differ on the barrier. Tunnelling, other conformers and a weakly bound molecule's free gliding are left out, so the spread isn't the whole error. These are single steps on an ideal face, and not rates of growth.", "celsius": [150, 250, 350], "pressures_Pa": {"precursor": 10, "inhibitor": 100}}, "surfaces": {"Ru(0001)": {"is": "bare Ru(0001)", "work_function_eV": {"r²SCAN+rVV10": 5.15}}, "SiOCH": {"is": "methylated amorphous SiO₂ (a model of SiOCH), with 2.8 Si–CH₃ and 1.4 OH per nm²", "note": "This is one patch of 1.5 nm² of one glass, whose sites differ from each other and from other patches'. It has strained small rings, and hollows about 5 Å deep. Its methyls are all on top, where a real low-k film also has them inside, and often pores.", "slab's_band_edges_from_the_vacuum_eV": {"r²SCAN+rVV10": {"highest_filled": -7.73, "lowest_empty": -1.43}, "HSE06-D3(BJ)": {"highest_filled": -8.57, "lowest_empty": -1.24}}}}, "precursor_on_the_clean_surfaces": {"Ru(0001)": {"doubts": ["Some of these results are doubtful; see the notes after them."], "whole_molecule": {"held_by": "10 bonds between its C and the face's Ru, 3 bonds between its Ru and the face's Ru and 1 bond between its O and the face's Ru", "shortest_distances_Å": {"its C to the face's Ru": 2.0, "its Ru to the face's Ru": 2.66, "its O to the face's Ru": 2.19}, "its_most_stretched_bond": "Ru–C, by 61%", "bader_charge_of_the_bound_molecule_e": -1.39, "binding_energy_eV": {"r²SCAN+rVV10": -4.17, "rev-vdW-DF2": -3.54, "optB88-vdW": -3.2, "spread": "0.97 eV (23%)"}, "vibrations": "calculated", "desorption": {"log10_prefactor_per_second_at_250_C": 18.9, "log10_rate_constant_per_second": {"r²SCAN+rVV10": [-32.3, -22.5, -15.8], "rev-vdW-DF2": [-24.7, -16.3, -10.7], "optB88-vdW": [-20.7, -13.1, -8.0], "spread": [11.6, 9.4, 7.8]}}}, "fastest_reaction_by_r²SCAN+rVV10_at_250_C": {"equation": "Ru(tmm)(CO)₃ → C₇H₅O₃Ru* + H*, by C–H scission", "doubts": ["Its top is the highest structure on the lowest way through all that DFT's search calculated, and may be no true saddle.", "Some of these results are doubtful; see the notes after them."], "sort": "scission of one of its C–H bonds", "lengths_at_its_top_Å": {"C–H, parting": 1.57}, "bader_charge_of_the_gas's_atoms_at_its_end_e": -1.74, "reaction_energy_eV": {"r²SCAN+rVV10": -4.55, "rev-vdW-DF2": -3.88, "optB88-vdW": -3.49, "spread": "1.06 eV (23%)"}, "vibrations": "calculated", "log10_prefactor_per_second_at_250_C": 13.1, "notes_on_the_results": {"doubts": ["An approximate top stands in for its transition state, so its rate is rough."]}}, "other_reactions": [{"equation": "Ru(tmm)(CO)₃ → Ru(tmm)(CO)₂* + CO*", "doubts": ["Some of these results are doubtful; see the notes after them."], "r²SCAN+rVV10": {"reaction_energy_eV": -4.26}, "notes_on_the_results": {"doubts": ["At 250 °C its product mostly falls back.", "Its top has no imaginary vibration among the atoms that were moved, so it's very flat, or needs more of the face to move.", "Its reaction energy is that of a lower form of the product, to which no way was calculated."]}}], "notes_on_the_results": {"doubts": ["The bound molecule has a bond far longer than in the gas (Ru–C, by 61%), so it's only loosely called whole. Its binding, and the barriers that count from it, are those of a molecule that has already opened or partly come apart."]}}, "SiOCH": {"cell": "1.45 nm², 109 atoms before the gas, 1×1 k-points and 540 eV", "whole_molecule": {"held_by": "1 hydrogen bond between its O and the face's H", "shortest_distances_Å": {"its O to the face's H": 2.1}, "bader_charge_of_the_bound_molecule_e": 0.0, "binding_energy_eV": {"r²SCAN+rVV10": -0.62, "rev-vdW-DF2": -0.55, "optB88-vdW": -0.78, "HSE06-D3(BJ)": -0.7, "ωB97M-V": -0.64, "spread": "0.23 eV (37%)"}, "vibrations": "calculated", "desorption": {"log10_prefactor_per_second_at_250_C": 17.4, "log10_rate_constant_per_second": {"r²SCAN+rVV10": [11.4, 12.6, "at once"], "rev-vdW-DF2": [12.3, "at once", "at once"], "optB88-vdW": [9.5, 11.0, 12.0], "HSE06-D3(BJ)": [10.5, 11.8, 12.7], "ωB97M-V": [11.2, 12.4, "at once"], "spread": [2.8, null, null]}}}, "fastest_reaction_by_r²SCAN+rVV10_at_250_C": {"equation": "O–H* + Ru(tmm)(CO)₃ → O–Ru(CO)₃(tmm·H)*", "doubts": ["Some of these results are doubtful; see the notes after them."], "sort": "addition of the face's O–H to its tmm ligand and its Ru", "lengths_at_its_top_Å": {"O–H, parting": 0.99, "H–C, forming": 1.87, "Ru–O, forming": 2.7}, "bader_charge_of_the_gas's_atoms_at_its_end_e": 0.73, "reaction_energy_eV": {"r²SCAN+rVV10": -0.94, "rev-vdW-DF2": -0.77, "optB88-vdW": -1.09, "HSE06-D3(BJ)": -0.95, "ωB97M-V": -1.05, "spread": "0.32 eV (34%)"}, "vibrations": "calculated", "log10_prefactor_per_second_at_250_C": 13.0, "notes_on_the_results": {"doubts": ["By r²SCAN+rVV10 at 250 °C its product mostly falls back, so its rate rests on the assumed further step, and would be higher if that is quicker.", "Its saddle is very loose, or another motion's.", "Its reaction energy is that of a lower form of the product, to which no way was calculated."]}}, "other_reactions": [{"equation": "Ru(tmm)(CO)₃ → Ru(tmm)(CO)₂* + CO", "r²SCAN+rVV10": {"reaction_energy_with_the_by_product_in_the_gas_eV": 1.17}}]}}, "inhibitor_on_the_clean_surfaces": {"Ru(0001)": {"whole_molecule": {"held_by": "3 bonds between its C and the face's Ru and 2 bonds between its N and the face's Ru", "shortest_distances_Å": {"its C to the face's Ru": 2.16, "its N to the face's Ru": 2.14}, "its_most_stretched_bond": "N–C, by 6%", "bader_charge_of_the_bound_molecule_e": -0.42, "binding_energy_eV": {"r²SCAN+rVV10": -2.03, "rev-vdW-DF2": -1.7, "optB88-vdW": -1.55, "spread": "0.48 eV (24%)"}, "vibrations": "calculated", "desorption": {"log10_prefactor_per_second_at_250_C": 18.6, "log10_rate_constant_per_second": {"r²SCAN+rVV10": [-5.2, -0.7, 2.4], "rev-vdW-DF2": [-1.3, 2.6, 5.1], "optB88-vdW": [0.5, 4.0, 6.3], "spread": [5.7, 4.7, 3.9]}}}, "fastest_reaction_by_r²SCAN+rVV10_at_250_C": {"equation": "imidazole → C₃H₃N₂* + H*, by C–H scission", "doubts": ["Some of these results are doubtful; see the notes after them."], "sort": "scission of one of its C–H bonds", "lengths_at_its_top_Å": {"C–H, parting": 1.48}, "bader_charge_of_the_gas's_atoms_at_its_end_e": -0.61, "vibrations": "calculated", "log10_prefactor_per_second_at_250_C": 13.9, "notes_on_the_results": {"doubts": ["By r²SCAN+rVV10 at 250 °C its H could return within a second, so its rate holds only if that H is carried off.", "Another proposed path, which might be lower, came to nothing in DFT."]}}, "other_reactions": [{"equation": "imidazole → N₂C₃H₃* + H*, by N–H scission"}]}, "SiOCH": {"cell": "1.45 nm², 109 atoms before the gas, 1×1 k-points and 540 eV", "whole_molecule": {"held_by": "1 hydrogen bond between its N and the face's H and 1 hydrogen bond between its H and the face's O", "shortest_distances_Å": {"its N to the face's H": 1.59, "its H to the face's O": 1.86}, "bader_charge_of_the_bound_molecule_e": 0.07, "binding_energy_eV": {"r²SCAN+rVV10": -1.08, "rev-vdW-DF2": -1.04, "optB88-vdW": -1.2, "HSE06-D3(BJ)": -1.13, "ωB97M-V": -1.06, "spread": "0.16 eV (15%)"}, "vibrations": "calculated", "desorption": {"log10_prefactor_per_second_at_250_C": 17.5, "log10_rate_constant_per_second": {"r²SCAN+rVV10": [5.8, 8.0, 9.5], "rev-vdW-DF2": [6.3, 8.4, 9.9], "optB88-vdW": [4.3, 6.8, 8.5], "HSE06-D3(BJ)": [5.1, 7.5, 9.1], "ωB97M-V": [6.0, 8.2, 9.7], "spread": [2.0, 1.6, 1.4]}}}, "fastest_reaction_by_r²SCAN+rVV10_at_250_C": {"equation": "OH* + imidazole → N₂C₃H₃* + H₂O", "sort": "condensation of its N–H with the face's O–H group", "lengths_at_its_top_Å": {"N–H, parting": 1.39, "Si–O, parting": 1.78, "H–O, forming": 1.13, "Si–N, forming": 2.07}, "reaction_energy_with_the_by_product_in_the_gas_eV": {"r²SCAN+rVV10": 0.43, "rev-vdW-DF2": 0.42, "optB88-vdW": 0.34, "HSE06-D3(BJ)": 0.35, "ωB97M-V": 0.37, "spread": "0.09 eV (21%)"}, "desorption_barrier_of_the_by_product_eV": {"r²SCAN+rVV10": 0.52, "rev-vdW-DF2": 0.5, "optB88-vdW": 0.55, "HSE06-D3(BJ)": 0.51, "ωB97M-V": 0.5, "spread": "0.05 eV (10%)"}, "vibrations": "calculated", "log10_prefactor_per_second_at_250_C": 12.9}, "other_reactions": [{"equation": "imidazole → N₂C₃H₃* + H*, by N–H scission, opening one of the face's Si–O bonds", "notes_on_the_results": {"doubts": ["At 250 °C its product mostly falls back.", "A path with a saddle 0.22 eV lower was passed over, for its poorer product or its other stages."]}}]}}, "inhibitor_layers": {"Ru(0001)": {"form": "a layer of C₃H₃N₂ from imidazole, held by N–Ru and C–Ru bonds (imidazole → C₃H₃N₂* + ½ H₂)", "molecules_in_the_cell": 7, "molecules_per_nm2": 4.4, "height_Å": 3.5, "bonds_to_the_face": {"C–Ru": {"for_each_molecule": 2.4, "mean_Å": 2.39}, "N–Ru": {"for_each_molecule": 1.6, "mean_Å": 2.18}}, "share_of_the_face_hidden_from_above": 0.97, "widest_opening_from_above_Å": 0.8, "widest_opening_with_one_missing_Å": 3.0, "energy_of_adding_the_first_eV": {"r²SCAN+rVV10": -1.72, "rev-vdW-DF2": -1.44, "optB88-vdW": -1.35, "spread": "0.37 eV (22%)"}}, "SiOCH": {"no_layer": "No layer was built, since by r²SCAN+rVV10 the whole molecule leaves within a second even at 100 °C, and no reaction that was found would leave a lasting product within an hour at 1 kPa and up to 400 °C."}}, "precursor_on_a_full_layer": {"Ru(0001)": {"cell": "1.57 nm², with 156 atoms in the slab and its layer, 2×2 k-points and a cutoff of 540 eV", "whole_molecule": {"held_by": "no bond or hydrogen bond, going by distances", "shortest_distances_Å": {"its H to an inhibitor's N": 2.53}, "height_of_its_Ru_above_the_undisturbed_layer's_highest_heavy_atom_Å": 2.2, "bader_charge_of_the_bound_molecule_e": -0.01, "binding_energy_eV": {"r²SCAN+rVV10": -0.64, "rev-vdW-DF2": -0.58, "optB88-vdW": -0.78, "spread": "0.20 eV (31%)"}, "vibrations": "estimated", "desorption": {"log10_prefactor_per_second_at_250_C": 17.6, "log10_rate_constant_per_second": {"r²SCAN+rVV10": [11.3, 12.5, "at once"], "rev-vdW-DF2": [12.0, "at once", "at once"], "optB88-vdW": [9.6, 11.1, 12.2], "spread": [2.4, null, null]}}}, "fastest_reaction_by_r²SCAN+rVV10_at_250_C": {"equation": "Ru(tmm)(CO)₃ → C₇H₅O₃Ru* + H*, by C–H scission", "doubts": ["Some of these results are doubtful; see the notes after them."], "sort": "scission of one of its C–H bonds", "lengths_at_its_top_Å": {"C–H, parting": 1.55}, "reaction_energy_eV": {"r²SCAN+rVV10": -0.16, "rev-vdW-DF2": 0.03, "optB88-vdW": -0.22, "spread": "0.25 eV (156%)"}, "vibrations": "estimated", "log10_prefactor_per_second_at_250_C": 11.3, "notes_on_the_results": {"doubts": ["By r²SCAN+rVV10 at 250 °C its H could return within a second, so its rate holds only if that H is carried off.", "Its saddle wasn't followed down to the reactants and the products.", "The search moved inhibitors by up to 2.5 Å across the face, and the energies include that. No barrier to those moves was calculated, so the layer may block more than this shows."]}}, "other_reactions": [{"equation": "Ru(tmm)(CO)₃ → Ru(tmm)(CO)₂* + CO*", "doubts": ["Some of these results are doubtful; see the notes after them."], "r²SCAN+rVV10": {"reaction_energy_eV": -0.42}, "notes_on_the_results": {"doubts": ["The search moved inhibitors by up to 2.7 Å across the face, and the energies include that. No barrier to those moves was calculated, so the layer may block more than this shows."]}}]}}, "precursor_on_a_layer_with_one_molecule_missing": {"Ru(0001)": {"cell": "1.57 nm², with 148 atoms in the slab and its layer, 2×2 k-points and a cutoff of 540 eV", "whole_molecule": {"held_by": "no bond or hydrogen bond, going by distances", "shortest_distances_Å": {"its C to an inhibitor's H": 2.53}, "height_of_its_Ru_above_the_undisturbed_layer's_highest_heavy_atom_Å": 1.3, "bader_charge_of_the_bound_molecule_e": -0.02, "binding_energy_eV": {"r²SCAN+rVV10": -0.82, "rev-vdW-DF2": -0.64, "optB88-vdW": -0.88, "spread": "0.24 eV (29%)"}, "vibrations": "estimated", "desorption": {"log10_prefactor_per_second_at_250_C": 17.6, "log10_rate_constant_per_second": {"r²SCAN+rVV10": [9.1, 10.7, 11.8], "rev-vdW-DF2": [11.2, 12.4, "at once"], "optB88-vdW": [8.3, 10.1, 11.3], "spread": [2.9, 2.3, null]}}}}}, "comparison": {"about": "These are calculated steps on ideal slabs, and no forecast of whether or where a film grows, even where the methods agree. A rule that we built on such steps called 22 of 50 published cases of selective deposition rightly (44%), where always saying “no selectivity” gets 25. What follows comes from the same states as the rates above. The precursor's uptake is how often an empty site gains it for at least a second. Where the bound molecule stays that long, every collision is assumed to count, less any that a calculated saddle before that state turns back. Otherwise it's the collisions times the chance of its likeliest reaction that leaves its central atom there. It has a range where a product can fall back or carry that atom off, or where the whole molecule, if it ignored its neighbours, would fill most sites but leaves within a second, as the further step that uses that state up takes a second or no time. Where r²SCAN+rVV10 has a by-product leave within that second, its calculated exit is the further step, and gives no range. By our own criterion the inhibitor stays where a lone molecule takes the layer's form within 100 s at 100 Pa, and then can't return to the gas within a second. A form that loses an H to a metal, or an acidic one to a bare metallic nitride's N or a metal's adsorbed O (whose hop to the metal is assumed), stays instead unless it's over 0.2 eV uphill in free energy, with that H adsorbed or gone as H₂ at 0.1 Pa, and always where we lack the H's energy. The layer is then taken to be complete, unless heat removes one of its molecules, or takes one over the top of a scission on a metal (other than a β hydrogen's), within a second, which may only thin it, and the precursor then has no rate. Nor has it where a form that wouldn't last crosses such a top, or loses one of two fragments other than H, sooner than it returns to the gas. Otherwise, where no form stays the surface is taken to be clean, though a few molecules may still break there, and where only another form does, whose layer wasn't calculated, the precursor has no rate. A layer is full by our own cut-off on what a further molecule gains, and a missing molecule's site is as it was before the inhibitor came. Further bonds, cross-links and reactions of a molecule's leftover ligands are left out, and only a few sorts of loss were searched. A form that has given off a by-product is assumed not to return, though on a hydroxylated oxide it might, by taking a neighbouring OH's proton.", "the_inhibitor's_fate": {"Ru(0001)": {"note": "These leave out its decomposition, which has no calculated rate.", "r²SCAN+rVV10": ["stays unless it decomposes", "stays unless it decomposes", "stays unless it decomposes"], "rev-vdW-DF2": ["stays unless it decomposes", "stays but may not fill its layer", "stays but may not fill its layer"], "optB88-vdW": ["stays unless it decomposes", "stays but may not fill its layer", "stays but may not fill its layer"]}, "SiOCH": {"r²SCAN+rVV10": ["reacts too slowly to stay", "reacts too slowly to stay", "reacts too slowly to stay"], "rev-vdW-DF2": ["reacts too slowly to stay", "reacts too slowly to stay", "reacts too slowly to stay"], "optB88-vdW": ["reacts too slowly to stay", "reacts too slowly to stay", "reacts too slowly to stay"], "HSE06-D3(BJ)": ["reacts too slowly to stay", "reacts too slowly to stay", "reacts too slowly to stay"], "ωB97M-V": ["reacts too slowly to stay", "reacts too slowly to stay", "reacts too slowly to stay"]}}, "log10_of_the_precursor's_uptake_on_Ru(0001)_over_that_on_SiOCH": {"without the inhibitor": {"r²SCAN+rVV10": [11.0, 10.3, "8.9 to 11.4"], "rev-vdW-DF2": [11.2, "9.9 to 11.8", "9.0 to 12.7"], "optB88-vdW": [8.2, "7.5 to 8.8", "7.0 to 10.2"], "spread": [3.0, 3.0, 2.5]}}, "at_250_C": {"the inhibitor": "By r²SCAN+rVV10, on Ru(0001) the inhibitor stays unless it decomposes, and on SiOCH it reacts too slowly to stay. On Ru(0001) the layer's form comes from scission of its N–H bond, but a lone molecule mostly reacts by scission of one of its C–H bonds, from which no way to that form was calculated. On Ru(0001) no rate is given for the layer's loss by heat or H₂. The film's own surface is like Ru(0001), so in this model further doses of the inhibitor would fare on the film as they do there.", "without the inhibitor": "By r²SCAN+rVV10, on Ru(0001) the precursor binds by 4.2 eV and stays, and is assumed to be taken up at every collision, which is an upper limit, as any barrier on its way in is left out. On Ru(0001) its bound state already has a bond far longer than in the gas, and so is partly reacted. On SiOCH the precursor is taken up by reacting (O–H* + Ru(tmm)(CO)₃ → O–Ru(CO)₃(tmm·H)*), at about 10^-6 s⁻¹. On SiOCH that reaction may have an easier way than the one that is given, so the rate may be too low. Its calculated uptake is at least tenfold faster on Ru(0001) by all 3 methods."}}}